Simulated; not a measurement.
{"formula": "SrRh3Ga2", "space_group": "P6/mmm", "property": "Bader charges", "method": {"name": "r²SCAN, with Bader's analysis of the density", "program": "our DFT code", "known_error": "In our tests on over 100 crystals, our DFT code's and VASP's mean charges of an element differed by 0.01 e in the median, and by about 0.3 e at most, in perchlorates, where our DFT code's match a calculation with all the electrons."}, "notes": ["A Bader charge is not an oxidation state: in a salt it's usually smaller, and in an alloy it also counts how the atoms share the space.", "Our own script averages the atoms' charges, and gives any maximum of the density on a bond between two like atoms of a non-metal or metalloid to those atoms.", "Electrons between the atoms, as in an electride, count as an atom's unless the density has a maximum there."], "values": {"mean_charges_e": {"Sr": 1.39, "Rh": -0.71, "Ga": 0.36}, "mean_basin_volumes_Å3": {"Sr": 17.9, "Rh": 20.4, "Ga": 13.4}}, "structure": {"cell": {"a": 5.689, "c": 3.779}, "sites": [["Sr", "1a", 0, 0, 0], ["Rh", "3g", 0.5, 0, 0.5], ["Ga", "2c", "1/3", "2/3", 0]], "relaxed_in": "r²SCAN", "starting_structure": "a calculated one from the Open Quantum Materials Database"}, "ground_state": {"method": "r²SCAN", "program": "our DFT code", "energy_above_hull_meV_per_atom": 0, "magnetic_order": "none"}, "run_times": {"this_property": ["Our DFT code, r²SCAN single point with Bader charges (6 atoms, 1,053 k-points): 17 s on 4 vCPUs (AMD EPYC)."]}}